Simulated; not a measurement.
{"formula": "In2(CN2)3", "space_group": "R-3c", "property": "point defect", "of": {"defect": "Sm on In's site"}, "method": {"name": "r²SCAN supercell at one k-point, searched from several starting structures in PBEsol, corrected for its size, and set against HSE06's band edges, with the 4f electrons of Sm held in the core, as many as Sm³⁺ has", "program": "VASP 6.6.1, with our DFT code for the band edges and the permittivity, and pydefect 0.10.1 for the correction", "known_error": "This sort of defect wasn't checked systematically, but donors' levels deeper than 0.1 eV were 0.4 eV from measured ones on average, and anion vacancies' 0.6 eV; any level at which the 4f shell of Sm gains or loses an electron is missing, and so is any charge that needs one; formation energies were 0.5 eV off for Schottky and Frenkel pairs, nearly all in halides, and a like calculation of neutral oxygen vacancies was 0.8 eV off."}, "notes": ["Charges from +2 to −2 were calculated, in a supercell of 66 atoms whose images lie 10.3 Å apart. There, at one mean-value k-point, away from Γ, VASP relaxed twelve defect structures with PBEsol, and then, with r²SCAN, the best at each charge that the defect held. A relaxation stops, often at its first step in the second functional, once it is predicted to gain under 4 meV more in the first or 8 meV in the second, and that gain is counted. One that runs out of steps may have up to 50 meV left. The size correction (after Kumagai and Oba) uses a static permittivity of 6.3 to 14.2 by axis.", "The 4f electrons of Sm are held in the core, so any band edge, level or trapping that they would bring is left out.", "An electron that might trap itself beside it wasn't sought. Only the nearest neighbours are listed, so longer bonds may be left out. HSE06 often makes so wide a gap too narrow, by a few tenths of an eV or, in the widest, by over 2 eV, so levels may lie further from one edge or both than is given, and one just inside the true gap may be missed. The edges' error also passes into the formation energies of charged states, and of those with a shallow or localised carrier.", "The remaining notes are on the crystal's structure and ground state.", "The gap in r²SCAN is typically 20 to 30% too narrow, by our tests."], "caution": "Some of these results are doubtful; see the notes after them.", "values": {"host_band_gap_eV": 3.37, "stable_charges": [0], "transition_levels": [], "formation_energy_with_fermi_level_at_valence_band_top_eV": {"0": 0.52}, "formation_energy_with_fermi_level_in_mid_gap_eV": 0.52, "growth_for_these_energies": {"chemical_potentials_from_elements_at_0_K_eV": {"Sm": -4.96, "In": -0.18}, "in_equilibrium_with": ["elemental C", "solid InN from the Materials Project", "solid Sm₂(CN₂)₃ from the Materials Project"]}}, "structure": {"cell": {"a": 6.094, "c": 28.914}, "sites": [["In", "12c", 0, 0, 0.1638], ["C", "18e", 0.303, 0, 0.25], ["N", "36f", 0.0047, 0.3987, 0.9574]], "relaxed_in": "r²SCAN", "starting_structure": "a calculated one from the Alexandria database"}, "ground_state": {"method": "r²SCAN", "program": "our DFT code", "energy_above_hull_meV_per_atom": 0, "magnetic_order": "none"}, "notes_on_the_results": {"notes": ["Aligned by the mean electrostatic potential, HSE06's valence-band top lies 0.48 eV below r²SCAN's, and its conduction-band bottom 0.25 eV above r²SCAN's, whose gap is 2.64 eV with the supercell's settings. Unless it is said below, a deep level stays put while those edges move, so its depth changes by that edge's shift.", "At a charge of 0, it has 6 N at 2.36 to 2.42 Å, where In had 6 N at 2.21 to 2.27 Å. At a charge of +1 the defect has the localised hole. 36% of its orbital is on one N, with 33% on another N nearby. The first N's bond to C, of 1.22 Å, hardly changes, and its 2 bonds to In, of 2.20 to 2.25 Å, lengthen by 0.09 Å.", "By these energies the crystal can't form from N₂ at 1000 K and 1 bar (−1.03 eV for N), so the growth that needs the least of that gas is taken, whether or not it is the best.", "The following capture's numbers are only for information, and aren't settled, since the energy of one of its two charges isn't. At a charge of +1 the defect can capture an electron from the conduction-band bottom, which frees 3.12 eV. The atoms then move, by 2.6 amu^½ Å in mass-weighted distance, and give 0.63 eV to phonons, so the emission peaks at 2.49 eV. Of that relaxation, 0.27 eV is the correction for the cell's size, mostly for the ions' polarisation beyond it. The motion and its forces are only those within the cell. By the forces that set off that motion, the phonons' mean energy is 56 meV, and so the Huang–Rhys factor is 11. That makes the band 0.44 eV wide at half its height in the cold, and 0.50 eV at 300 K. The two states' parabolas cross 2.5 eV up, which is the classical barrier to capture without light. Any error in HSE06's gap passes into these energies.", "A hole traps itself beside it by 0.24 eV, and in the perfect crystal by 0.27 eV, so the defect hardly binds it, and the energy and levels at a charge of +1 aren't counted.", "These numbers aren't settled, and are only for information. With the Fermi level at the valence-band top, the formation energy came out at 0.27 eV at a charge of +1. A localised carrier's energy is from an orbital of the distorted cell without it, and moves with its band edge from r²SCAN to HSE06. Counted from the valence-band top, the runs put the level (+1/0) at 0.24 eV."]}, "run_times": {"this_property": ["Our DFT code, r²SCAN single point (22 atoms, 32 k-points): 6 s on 4 vCPUs (Intel Xeon Platinum 8375C).", "Our DFT code, HSE06 single point with band energies (22 atoms, 32 k-points, bands at 1 k-point): 28 s on 16 vCPUs (AMD EPYC).", "Our DFT code, r²SCAN single point with band energies (22 atoms, 64 k-points, bands at 4 k-points): 2 s on one H100 GPU.", "Our DFT code, r²SCAN DFPT Γ-point phonons, permittivity and Born charges with their ground state (22 atoms, 49 k-points, further k-points of its own for the field's response): 2.1 min on 4 vCPUs (AMD EPYC).", "pydefect, finite-size charge corrections, 13 runs: 2 to 7 s each on 4 vCPUs (Intel Xeon), summing to 42 s.", "Its runs, timed or not, include those on the perfect crystal, and any on an element, but not those behind its hull of competing phases."]}}